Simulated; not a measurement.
{"formula": "Mg5AgIn4", "space_group": "P4/mmm", "property": "Bader charges", "method": {"name": "r²SCAN, with Bader's analysis of the density", "program": "our DFT code", "known_error": "In our tests on over 100 crystals, our DFT code's and VASP's mean charges of an element differed by 0.01 e in the median, and by about 0.3 e at most, in perchlorates, where our DFT code's match a calculation with all the electrons."}, "notes": ["Sites are numbered by element in the order of the structure's list, and are given only where an element's atoms differ by 0.05 e or more.", "A Bader charge is not an oxidation state: in a salt it's usually smaller, and in an alloy it also counts how the atoms share the space.", "Our own script averages the atoms' charges, and gives any maximum of the density on a bond between two like atoms of a non-metal or metalloid to those atoms.", "Electrons between the atoms, as in an electride, count as an atom's unless the density has a maximum there."], "caution": "The crystal's structure or ground state is in some doubt; see the notes after the results.", "structure": {"cell": {"a": 3.231, "c": 20.894}, "sites": [["Mg", "1a", 0, 0, 0], ["Mg", "2g", 0, 0, 0.2094], ["Mg", "2g", 0, 0, 0.4173], ["Ag", "1d", 0.5, 0.5, 0.5], ["In", "2h", 0.5, 0.5, 0.1045], ["In", "2h", 0.5, 0.5, 0.3129]], "relaxed_in": "r²SCAN", "starting_structure": "a calculated one from the Alexandria database"}, "values": {"mean_charges_e": {"Mg": 1.45, "Ag": -1.8, "In": -1.37}, "charges_of_unlike_sites_e": {"Mg1": 1.41, "Mg2": 1.42, "Mg3": 1.51, "In1": -1.41, "In2": -1.33}, "mean_basin_volumes_Å3": {"Mg": 7.8, "Ag": 32.4, "In": 36.7}}, "ground_state": {"method": "r²SCAN", "program": "our DFT code", "energy_above_hull_meV_per_atom": 10, "magnetic_order": "none"}, "notes_on_the_results": {"notes": ["The remaining notes are on the crystal's structure and ground state.", "The crystal's relaxation moved far from the starting structure.", "Learned potentials relaxed some other structures of this formula and put them higher, and DFT didn't calculate them, so one may still be lower."]}, "run_times": {"this_property": ["Our DFT code, r²SCAN single point with Bader charges (10 atoms, 484 k-points): 39 s on 4 vCPUs (Intel Xeon)."]}}